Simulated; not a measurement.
{"material": "amorphous Co₅₉Fe₂₈Y₁₃", "nominal_atomic_percent": {"Co": 59.0, "Fe": 28.0, "Y": 13.0}, "how_its_cells_were_made": "The learned potential PET-OMat-S 1.0 cooled 4 melts of about 100 atoms (starting temperature 1600 to 1900 K) at 12 to 15 K/ps, with its pressure corrected to DFT's, to 45% of their starting temperature, and then to 300 K in a few ps. VASP, in r²SCAN at one k-point, with collinear spin from a ferromagnetic start, then relaxed each glass's atoms and volume at 0 K. So fast a quench leaves more disorder than a real glass has, and the composition may really crystallise or unmix.", "cell": "Number 2 of 4. One cell's values scatter about the glass's.", "atoms_in_the_cell": {"Co": 59, "Fe": 28, "Y": 13}, "structure": {"method": "A learned potential's quench, relaxed in r²SCAN by VASP.", "cubic_cell_side_angstrom": 11.114, "positions_angstrom": {"Co": [[3.69, 1.55, 1.2], [6.93, 7.93, 8.8], [0.03, 10.58, 9.67], [8.81, 10.32, 6.57], [3.65, 10.15, 5.96], [6.57, 6.67, 10.63], [0.68, 4.98, 2.3], [7.98, 7.06, 3.31], [1.53, 2.91, 0.28], [1.33, 7.32, 3.83], [6.39, 1.88, 0.49], [1.28, 1.71, 9.16], [7.61, 9.21, 10.82], [3.61, 10.27, 0.69], [2.13, 5.32, 0.25], [1.75, 0.57, 11.11], [0.35, 0.6, 4.03], [8.75, 9.06, 2.13], [8.31, 8.1, 7.05], [2.62, 8.93, 2.32], [3.93, 1.22, 7.36], [8.21, 3.48, 5.57], [2.13, 4.59, 4.11], [4.09, 3.49, 10.82], [1.75, 9.77, 4.39], [2.05, 0.19, 2.4], [0.03, 1.09, 1.58], [1.24, 7.33, 1.43], [5.87, 2.85, 4.41], [9.44, 0.92, 5.1], [4.55, 5.58, 0.93], [9.75, 5.79, 6.59], [3.4, 6.14, 5.21], [2.22, 8.17, 6.08], [8.39, 7.18, 0.9], [5.52, 0.86, 2.6], [8.87, 1.54, 1.09], [5.73, 6.72, 4.07], [10.36, 3.49, 0.8], [9.25, 5.21, 2.06], [6.04, 2.59, 6.84], [8.97, 7.09, 9.59], [7.3, 1.19, 5.6], [1.3, 9.42, 0.2], [2.44, 1.12, 5.06], [3.82, 8.32, 4.27], [2.39, 3.85, 9.32], [10.48, 1.61, 10.39], [10.32, 7.22, 2.42], [8.36, 2.88, 10.28], [3.66, 2.24, 3.5], [4.63, 4.76, 3.6], [5.55, 10.99, 10.88], [9.83, 2.85, 3.06], [4.97, 0.93, 5.31], [0.17, 9.61, 2.33], [3.38, 7.76, 0.29], [5.66, 4.88, 5.8], [10.68, 6.01, 0.28]], "Fe": [[6.21, 4.27, 10.72], [0.83, 6.11, 5.75], [5.49, 3.37, 2.0], [1.38, 7.16, 10.25], [10.3, 8.33, 0.01], [3.77, 3.37, 5.62], [3.16, 6.43, 2.62], [1.27, 2.58, 2.87], [9.84, 5.52, 4.28], [9.42, 0.03, 2.96], [7.63, 1.82, 3.3], [4.38, 3.5, 8.17], [9.04, 9.73, 8.93], [7.7, 6.35, 5.52], [3.05, 3.92, 1.89], [6.19, 2.21, 9.24], [3.95, 10.64, 3.58], [7.33, 10.88, 1.55], [7.43, 4.55, 3.72], [7.85, 3.52, 1.45], [6.7, 5.68, 1.74], [8.53, 5.12, 10.85], [9.74, 10.56, 0.46], [2.14, 2.56, 7.27], [7.89, 0.48, 10.23], [2.55, 5.0, 7.07], [5.28, 8.78, 10.16], [3.77, 1.36, 9.85]], "Y": [[2.96, 9.77, 8.91], [11.08, 7.9, 7.98], [10.14, 8.65, 4.81], [10.9, 4.46, 9.03], [0.09, 3.26, 5.54], [4.07, 6.17, 9.27], [7.38, 4.98, 8.11], [0.63, 11.06, 6.85], [9.0, 1.72, 7.87], [5.23, 7.7, 6.64], [5.6, 8.46, 1.84], [6.92, 9.82, 4.48], [6.24, 10.7, 7.97]]}}, "density": {"method": "The volume that VASP's r²SCAN gave after the learned potential's quench.", "known_error": "Against 31 measured amorphous metals it was 3% high on average, and its root-mean-square error in a change was 9%.", "g_per_cm3": 7.5}}